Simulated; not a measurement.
{"material": "P6₃/mmc Ta₂AlC(0001) on P-3m1 Ta₂C(0001)", "family": "joints between two conductors", "design": {"substrate": "Ta2C", "film": "Ta2AlC", "fit": 1}, "method": "One abrupt interface between two stoichiometric slabs in vacuum, at 0 K, with the film strained to the substrate. Indices are on the axes of each space group's standard setting. Each crystal was relaxed beforehand in r²SCAN+rVV10 in VASP. The learned potential PET-MAD ranked its faces and endings, and with D3 chose the arrangement, and but for magnetic metals and some other magnets set the film's thinning and inner displacements and each slab's far face, which DFT holds as they are. r²SCAN+rVV10 in our DFT code (PAW, 480 eV, dipole correction) relaxed up to 6 Å on each side of the interface, and the same atoms of each slab alone, for up to three pairs of endings. The values are those of the pair with the highest work of separation less the cost of its two cuts, which is the potential's less what the bare slabs gain in DFT.", "check_against_measurements": {"summary": "The works were compared with published values for 30 pairs. The 6 pairs of solid elements, whose values rest on estimated surface energies, were 0.27 J/m² off (root mean square), but the 24 of a metal on a carbide, nitride or boride, mostly measured as liquid drops and then raised by 28% (the median by which the solid metals' calculated surface energies exceed their liquids' measured surface tensions), were 1.3 J/m² too high on average, and their differences hardly beat predicting none (1.15 against 1.26 J/m²). The work functions of 41 faces, nearly all of elements, were 0.31 eV off, and 0.11 eV too low on average. Works between other compounds, and the distance, are unchecked. About a fifth of the library was added after this comparison: most of its magnets, ordered alloys and semimetals, every crystal of over 24 atoms, and those with Pr, Nd or a noble gas.", "properties": {"work of separation": {"bar": "missed, with an error in a change of 1.18 J/m², against a bar of 0.45 and 1.44 for predicting no change", "least_change_taken_as_resolved": "1.45 J/m²"}, "contact potential": {"bar": "missed, with an error in a change of 0.41 eV, against a bar of 0.30 and 0.82 for predicting no change", "least_change_taken_as_resolved": "0.45 eV"}}}, "warnings": ["Nothing tests whether the two crystals would react, or whether this interface could be grown. Other faces, endings or oxygen contents can give very different values."], "substrate": {"formula": "Ta2C", "space_group": "P-3m1", "lattice_lengths_A": [3.103, 3.103, 4.935], "face": "(0001)", "cells_in_the_ending": 1, "outer_planes_before_relaxing": "Ta, C at 1.3 Å, Ta at 2.5 Å", "bare_work_function_eV": 5.05}, "film": {"formula": "Ta2AlC", "space_group": "P6_3/mmc", "lattice_lengths_A": [3.068, 3.068, 13.912], "face": "(0001)", "cells_in_the_ending": 1, "outer_planes_before_relaxing": "Ta, C at 1.3 Å, Ta at 2.5 Å", "note": "The lattice lengths are the unstrained crystal's, and the bare levels the strained film's.", "bare_work_function_eV": 5.11}, "fit": "1 cell of Ta₂AlC(0001) on 1 of Ta₂C(0001), with [2-1-10] along [11-20], in 8.3 Å² and 17 atoms; the film is strained by +1.1% and +1.1% in the plane and −0.6% along its normal", "values": {"work_of_separation_J_per_m2": 6.95, "shortest_distance_across_A": 3.01, "contact_potential_eV": 0.06}, "standard_errors": {}, "definitions": {"work_of_separation_J_per_m2": "The energy to part the interface into two relaxed slabs, with the film still strained.", "shortest_distance_across_A": "The shortest distance between an atom of the substrate and one of the film.", "contact_potential_eV": "The film's work function less the substrate's, on the bare faces that join."}, "search": ["the learned potential PET-MAD, with D3's dispersion, relaxed 32 placings of 2 pairs of endings, and has a work of separation of 6.99 J/m² for this one", "Ta₂C ends, before relaxing and in one cell of its face, in Ta, C at 1.3 Å, Ta at 2.5 Å", "Ta₂AlC ends, before relaxing and in one cell of its face, in Ta, C at 1.3 Å, Ta at 2.5 Å"], "other_endings": [], "bonding": "shortest distance across 3.01 Å (Ta–Ta, the film's atom first); contacts within 1.17 times their covalent radii and 0.7 Å of both atoms' shortest: Ta–Ta 36.0 per nm² at 3.01–3.04 Å", "structure": {"cell_A": [[3.103, 0.0, 0.0], [-1.551, 2.687, 0.0], [0.0, 0.0, 40.32]], "symbols": "Ta C Ta Ta C Ta Ta C Ta Al Ta C Ta Al Ta C Ta", "substrate_atoms": 9, "positions_from_the_learned_potential_A": [[1.55, 0.9, 6.98], [0.0, 0.0, 8.24], [0.01, 1.8, 9.49], [1.55, 0.9, 11.9], [0.0, 0.0, 13.16], [0.0, 1.79, 14.41], [1.56, 0.9, 16.82], [0.01, 0.0, 18.07], [0.01, 1.79, 19.32], [0.01, 1.8, 33.34], [1.56, 0.91, 31.13], [0.01, 0.01, 29.9], [0.01, 1.8, 28.65], [1.56, 0.91, 26.43], [0.01, 1.8, 24.23], [0.01, 0.01, 22.99], [1.56, 0.91, 21.74]], "relaxed_positions_A": [[1.55, 0.9, 6.98], [0.0, 0.0, 8.24], [0.01, 1.8, 9.49], [1.55, 0.9, 11.9], [0.0, 0.0, 13.16], [0.0, 1.79, 14.41], [1.58, 0.88, 16.84], [0.02, -0.01, 18.1], [0.02, 1.78, 19.35], [0.03, 1.77, 33.4], [1.58, 0.88, 31.19], [0.03, -0.01, 29.95], [0.03, 1.78, 28.7], [1.58, 0.88, 26.48], [0.03, 1.78, 24.27], [0.03, -0.01, 23.02], [1.6, 0.88, 21.79]], "largest_force_eV_per_A": 0.051}, "run_times": ["structure search with the learned potential PET-MAD and D3 (17 atoms): 78 s on 16 vCPUs (AMD EPYC).", "r²SCAN+rVV10 relaxation of a slab in our DFT code, 3 runs (8 to 17 atoms): 18 to 26 s each on 16 vCPUs (AMD EPYC).", "r²SCAN+rVV10 single point of a slab in our DFT code, 3 runs (8 to 17 atoms): 6 to 19 s each on 16 vCPUs (AMD EPYC)."]}